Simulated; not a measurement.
{"formula": "SrV2O6", "space_group": "P-31m", "property": "band gap under pressure", "method": {"name": "r²SCAN, from cells of slightly less and more volume with the shape and atoms relaxed, at 0 K", "program": "dft", "known_error": "In our tests of r²SCAN on nine mostly stiff crystals without moments, the gap's dE/d ln V was on average 1.0 eV from the measured one and its dE/dP 7 meV per GPa, though a soft crystal's error per GPa can be many times that."}, "notes": ["The remaining notes are on the crystal's structure and ground state.", "The gap in r²SCAN is typically 20 to 30% too narrow, by our tests."], "caution": "Some of these results are doubtful; see the notes after them.", "structure": {"cell": {"a": 4.973, "c": 5.33}, "sites": [["Sr", "1a", 0, 0, 0], ["V", "2d", "1/3", "2/3", 0.5], ["O", "6k", 0.3969, 0, 0.2993]], "relaxed_in": "r²SCAN", "starting_structure": "a calculated one from the Open Quantum Materials Database"}, "values": {"gap_slope_with_pressure_meV_per_GPa": -3.4, "gap_slope_with_log_volume_eV": 0.34, "least_direct_gap_slope_with_log_volume_eV": -0.01, "hydrostatic_bulk_modulus_GPa": 99.1}, "ground_state": {"method": "r²SCAN", "program": "dft", "energy_above_hull_meV_per_atom": 80, "band_gap_eV": 1.93, "magnetic_order": "none"}, "notes_on_the_results": {"notes": ["With 2% less and more volume (steps of 0.02 in ln V), and the shape and atoms relaxed, the pressure changes by +2.07 and −1.90 GPa, which is a bulk modulus of 99.1 GPa. Each 1% of volume changes a by 0.16% and c by 0.68%.", "The r²SCAN gap changes by −7 meV when squeezed and by +7 meV when stretched, so dE/d ln V is 0.34 eV and dE/dP is −3.4 meV per GPa.", "The least direct gap changes by 0 meV when squeezed and by −1 meV when stretched, so its dE/d ln V is −0.01 eV and its dE/dP is 0.1 meV per GPa.", "A slope of under 1 eV in the volume is within the method's error, so even its sign is unsure.", "The remaining notes are on the crystal's structure and ground state.", "The crystal lies 80 meV per atom above another structure of this formula, a measured one (COD 1540209) in space group Pnma."]}, "run_times": {"this_property": ["r²SCAN relaxation in a fixed cell, 5 runs (9 atoms, 448 k-points): from 6 s (1 step) to 8 s (2 steps) on 16 vCPUs (AMD EPYC), summing to 34 s.", "r²SCAN single point with band energies, 3 runs (9 atoms, bands at 37 k-points): from 6 s (81 k-points) to 8 s (96 k-points) on 4 vCPUs (AMD EPYC), summing to 21 s.", "Together these used 10 vCPU-minutes."]}}